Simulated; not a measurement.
{"title": "H₂O breaking the Si–O back bond of (*CH₂)₂(*O)SiF, on α-cristobalite SiO₂(101) with 4.9 single silanols per nm²", "sort": "cleavage of a back bond", "process": "chemical etching, by neutral molecules or atoms in a vacuum, with no ions, light or solvent", "equation": "(*CH₂)₂(*O)SiF + H₂O(g) → (*CH₂)₂SiF(OH) + *OH", "notation": "A star marks an atom that is bound to the rest of the solid, a dot a dangling bond, and (g) one molecule or atom in the gas.", "surface": "α-cristobalite SiO₂(101) with 4.9 single silanols per nm². CH₂ took the place of two of the O atoms that bind the reacting atom to the solid. On the reacting Si atom, F took the place of OH.", "molecules": ["H₂O, water"], "series": [{"series": "A molecule breaks one of a surface atom's bonds (the proton's relay: none; the surface: α-cristobalite SiO₂(101) with 4.9 single silanols per nm²; the site: 1; the bond: to *O (a back bond); the atom's end groups: F; the atom's bonds to the solid: 3; the atom's replaced neighbours: 2 CH₂)", "what_changes": "the etchant", "here": "H₂O"}, {"series": "A molecule breaks one of a surface atom's bonds (the etchant: H₂O; the proton's relay: none; the surface: α-cristobalite SiO₂(101) with 4.9 single silanols per nm²; the site: 1; the atom's end groups: F; the atom's bonds to the solid: 3; the atom's replaced neighbours: 2 CH₂; the kind of bond: one to the solid)", "what_changes": "the bond", "here": "to *O (a back bond)"}, {"series": "A molecule breaks one of a surface atom's bonds (the etchant: H₂O; the proton's relay: none; the surface: α-cristobalite SiO₂(101) with 4.9 single silanols per nm²; the site: 1; the atom's end groups: F; the atom's bonds to the solid: 3; the kind of bond: one to the solid)", "what_changes": "the atom's replaced neighbours, and where an atom has unlike bonds the one that breaks", "here": "2 CH₂, bond to *O (a back bond)"}], "method": {"slab": "The slab was cut from the bulk crystal, with two sheets of tetrahedra. Its lowest layers are held at the bulk's places, and their cut bonds are capped with H. Its top was annealed with the learned potential PET-MAD-S 1.6, and r²SCAN+rVV10 then chose among several forms. For this record DFT relaxed all but the 40 held atoms of the slab's 115 (Si₃₂C₂H₁₉O₆₁F), in a periodic cell of 12.86 by 12.86 Å at 99° (1.63 nm²) that is 25 Å high. The cell's sides and the held atoms' places were set beforehand, with our DFT code, another plane-wave PAW code.", "dft": "Plane-wave PAW DFT in VASP 6.6.1, with a cutoff of 500 eV, the Γ point alone, Gaussian smearing of 0.01 eV and a dipole correction. Each gas is one molecule in a box, at the same cutoff. The PAW datasets are VASP's C_GW_new, F_GW_new, H_GW, O_GW_new and Si, whose projectors are applied in real space on slabs. Structures were converged on r²SCAN+rVV10's own forces, to 0.03 eV/Å unless a doubt says otherwise, by our optimiser, in which a learned potential only chooses the next point. Each energy is then a single point from a fresh start, with its total moment held at a whole number. Where a closed shell on a slab had orbitals that polarise easily, or a narrow gap, a start with opposed moments was tried too, and a triplet if that won, if the gap was narrow or, in r²SCAN+rVV10, if one atom had filled and empty levels close together. A molecule with a small gap was tried at other total moments. Other methods began from r²SCAN+rVV10's moments, and on a slab kept an open shell's total. The lowest state is given, and that search can miss a lower one. The values in HSE06-D3(BJ), rev-vdW-DF2 and RPBE are such single points on r²SCAN+rVV10's structures, and not those methods' own minima or saddles. RPBE has no dispersion term, so can put a state that dispersion binds, as it does a large adsorbed molecule, far too high. Short launches in RPBE start each run, seed its spins, and print the charges of r²SCAN+rVV10's orbitals, which they then hold still. Their energies and forces, of which VASP can warn, aren't used. HSE06's exact exchange is on VASP's coarser grid (PRECFOCK = Fast), which by an estimate puts about 1% of such cases off by 0.02 to 0.05 eV, or over 10% of a small value.", "search": "Paths were searched with the potential PET-MAD (PET-MAD-S 1.6, learned from r²SCAN without spin), with D3(BJ) added. From 1 choice of reacting atoms it relaxed 168 poses with the bonds half made, tried to climb from 18 of them to saddles, and drove the bonds from 16 other starts, and found 29 paths, repeats included. 4 of the lowest paths were then tried in DFT. The record gives one that runs downhill from the gas if there is one, and otherwise the lowest, preferring those without side reactions. Each saddle has a negative curvature in DFT, and was followed down on both sides. A lower path, or another reaction altogether, may exist. Any barrier between the gas and the path's start wasn't searched for in DFT. Beside those counts, a second search from 33 new starts, with another learned potential, offered DFT one further path. The path that is given came from it. The lowest product was also sought by a second search, from new starts.", "clusters": "A value “on a cluster” is the slab's in HSE06-D3(BJ), plus the named method's less HSE06-D3(BJ)'s on C2H11FO2Si2, which is cut from each structure around the reacting atoms, with H on its 5 cut bonds. A gas is its own cluster. Those runs are PySCF's, all-electron and scalar-relativistic (X2C), with density fitting and no counterpoise correction. The functionals are in x2c-TZVPPall with added diffuse functions, and the VV10 and rVV10 terms are evaluated on densities that were converged without them. CCSD(T) is on restricted Hartree–Fock orbitals in x2c-TZVPPall, with a frozen core, and without the empty natural orbitals that MP2 and HSE06 hardly fill. MP2 adds those orbitals and the step to x2c-QZVPPall with diffuse functions, without extrapolating. Whatever the cluster leaves out, such as most of a molecule's binding by dispersion, stays the hybrid's. As a test of the cut, the change from r²SCAN+rVV10 to HSE06-D3(BJ) in the barrier differs by 0.05 eV between cluster and slab, or 3% of that value. In six steps of deposition, ωB97M-V's values on a cluster lay a mean 0.07 eV (6%) from its values on the whole slab in our DFT code, mostly binding more, and 0.19 eV (25%) for one adsorption.", "zero_point_terms": "They are harmonic, from the vibrations of 13 atoms at and around the reacting bonds, with all the others held. DFT's are from central differences of 0.03 Å, which soften the turning of an X–H, so that a free H₂'s or HF's reads up to about 200i cm⁻¹. "}, "known_errors": ["Where 17 saddles from the same search were set against experiments, mostly for small molecules on silicon and metals, r²SCAN+rVV10's energy from the gas was off by 0.38 eV on average (70% of their mean size), and too low in 16. Against seven measured activation energies of eliminations from silanes, halodisilanes and germanes in the gas, r²SCAN+rVV10 with zero-point terms was off by 0.18 eV on average (8%), and missed our mark on the changes between like reactions (0.28 eV off, or about 100% of their mean size). On those molecules ωB97M-V (7%) and CCSD(T) (5%) met our marks. The highest step of one atom's removal didn't predict the measured activation energies of eight whole etches of Si and SiO₂, and missed our mark. Three of those, all by halogens or their atoms, had a stage for which no path to a stable product was found, and the other five were off by 0.8 eV on average (about 80%). These checks, and any counts of repeated searches, are from calculations in our DFT code, another code. The quickest 26 of 28 steps that were searched afresh in both codes had the same sort of outcome, though in one a search found only a part of the path. Their r²SCAN+rVV10 barriers and other energies differed by a mean 0.018 eV (under 2%), and by at most 0.05 eV but for two reaction energies (0.13 and 0.28 eV), whose searches probably found different products. The other 2 weren't compared.", "In a random 44 steps with a whole barrier, a harder search from another seed moved that by a mean 0.04 eV (3%), and lowered no highest saddle by over 0.05 eV, but in two it found only a barrier 0.3 or 0.5 eV (5 or 48%) higher. Of eight with a partial or stray path, it lowered one by 1.05 eV (75% of those barriers' mean). Of 11 with no barrier, it gave a saddle in one. ", "Energies are electronic ones, extrapolated to no smearing, with no zero-point, thermal or entropy terms and no spin–orbit coupling. They hold for this slab and coverage, and the slab's size wasn't varied for this case."], "reacting_bonds": {"mechanism_searched": "The reacting Si atom gains OH, and the O atom from which it parts gains H.", "site_and_mechanism": "directly", "bonds_to_form": ["Si81–O116", "O57–H117"], "bonds_to_break": ["O116–H117", "Si81–O57"]}, "outcome": "One saddle was found on the path.", "values": [{"quantity": "barrier", "definition": "The energy of the saddle less that of the adsorbed complex. The path itself starts 0.05 eV above the latter, and no barrier between those two was calculated.", "eV": {"r²SCAN+rVV10": 1.86, "CCSD(T) on a cluster": 2.04, "HSE06-D3(BJ)": 1.89, "rev-vdW-DF2": 1.76, "RPBE": 1.96, "ωB97M-V on a cluster": 1.93}, "agreement": "The slab's 3 methods with dispersion span 0.13 eV, or 7% of r²SCAN+rVV10's value.", "zero_point_term_to_add_eV": {"r²SCAN+rVV10": -0.06}}, {"quantity": "saddle's energy from the gas", "definition": "The energy of the saddle less that of the reactants apart. It's negative where the saddle lies below the gas's level.", "eV": {"r²SCAN+rVV10": 1.15, "CCSD(T) on a cluster": 1.4, "HSE06-D3(BJ)": 1.24, "rev-vdW-DF2": 1.11, "RPBE": 1.62, "ωB97M-V on a cluster": 1.28}, "agreement": "The slab's 3 methods with dispersion agree on the sign, and span 0.13 eV, or 11% of r²SCAN+rVV10's value. RPBE, without dispersion, has the same sign as r²SCAN+rVV10.", "zero_point_term_to_add_eV": {"r²SCAN+rVV10": 0.03}}, {"quantity": "reverse barrier", "definition": "The energy of the saddle less that of the path's end.", "eV": {"r²SCAN+rVV10": 0.88, "CCSD(T) on a cluster": 0.98, "HSE06-D3(BJ)": 0.87, "rev-vdW-DF2": 0.79, "RPBE": 0.91, "ωB97M-V on a cluster": 0.93}, "agreement": "The slab's 3 methods with dispersion span 0.09 eV, or 10% of r²SCAN+rVV10's value.", "zero_point_term_to_add_eV": {"r²SCAN+rVV10": -0.08}}, {"quantity": "adsorption energy", "definition": "The energy of the adsorbed complex less that of the reactants apart. It's negative where the gas binds, before it reacts. Only places near the reacting sites were searched.", "eV": {"r²SCAN+rVV10": -0.71, "CCSD(T) on a cluster": -0.65, "HSE06-D3(BJ)": -0.65, "rev-vdW-DF2": -0.66, "RPBE": -0.35, "ωB97M-V on a cluster": -0.65}, "agreement": "The slab's 3 methods with dispersion agree on the sign, and span 0.06 eV, or 8% of r²SCAN+rVV10's value. RPBE, without dispersion, has the same sign as r²SCAN+rVV10.", "zero_point_term_to_add_eV": {"r²SCAN+rVV10": 0.09}}, {"quantity": "reaction energy", "definition": "The energy of the path's end less that of the reactants apart. It's negative where the step releases energy. The product is the minimum in which this path ends, and may not be the lowest.", "eV": {"r²SCAN+rVV10": 0.28, "CCSD(T) on a cluster": 0.42, "HSE06-D3(BJ)": 0.37, "rev-vdW-DF2": 0.32, "RPBE": 0.7, "ωB97M-V on a cluster": 0.36}, "agreement": "The slab's 3 methods with dispersion agree on the sign, and span 0.09 eV, or 32% of r²SCAN+rVV10's value. RPBE, without dispersion, has the same sign as r²SCAN+rVV10.", "zero_point_term_to_add_eV": {"r²SCAN+rVV10": 0.11}}, {"quantity": "reaction energy to the lowest product found", "definition": "The same equation's energy, to the lowest product of a separate search over sites and conformers, which a learned potential proposed and DFT relaxed. No path to that product was calculated. This case's series take this value. Its route or site: directly. In it O57 is bonded to H117 and Si53; Si81 is bonded to F115, O116, C78 and C85; O116 is bonded to H118 and Si81; H117 is bonded to O57.", "eV": {"r²SCAN+rVV10": 0.22, "HSE06-D3(BJ)": 0.32, "rev-vdW-DF2": 0.24, "RPBE": 0.74}, "agreement": "The slab's 3 methods with dispersion agree on the sign, and span 0.10 eV, or 45% of r²SCAN+rVV10's value. RPBE, without dispersion, has the same sign as r²SCAN+rVV10."}], "rate_constants": {"about": "log₁₀ of rates in s⁻¹ over one saddle at one site, by harmonic transition-state theory. Each takes its method's energies, and r²SCAN+rVV10's quantum vibrations of the atoms that the zero-point terms cover, with those under 50 cm⁻¹ raised to that. The spread is that of the methods with dispersion. It isn't the whole error, since tunnelling, other paths, anharmonic motion and the other atoms' entropy are left out. None is given where a barrier is too low for the theory, or from a molecule that the method binds by under 3kT. They haven't been checked against measurements, and aren't rates of growth or etching.", "tables": [{"of": "From the gas over the saddle. It's for a free site and an ideal gas at 1 Torr, and holds while adsorbed molecules mostly desorb again. None is given where they would mostly fill the site.", "rates": [{"celsius": 25, "log10_per_second": {"r²SCAN+rVV10": null, "CCSD(T) on a cluster": -22.0, "HSE06-D3(BJ)": -19.4, "rev-vdW-DF2": -17.1, "RPBE": -25.7, "ωB97M-V on a cluster": -20.1}}, {"celsius": 250, "log10_per_second": {"r²SCAN+rVV10": -9.6, "CCSD(T) on a cluster": -11.9, "HSE06-D3(BJ)": -10.4, "rev-vdW-DF2": -9.1, "RPBE": -14.0, "ωB97M-V on a cluster": -10.8}, "spread_in_decades": 2.8}, {"celsius": 600, "log10_per_second": {"r²SCAN+rVV10": -5.0, "CCSD(T) on a cluster": -6.4, "HSE06-D3(BJ)": -5.5, "rev-vdW-DF2": -4.8, "RPBE": -7.7, "ωB97M-V on a cluster": -5.8}, "spread_in_decades": 1.6}]}, {"of": "From the adsorbed complex over the saddle. The molecule can desorb instead, so this doesn't rank gases by how readily they react.", "rates": [{"celsius": 25, "log10_per_second": {"r²SCAN+rVV10": -18.5, "CCSD(T) on a cluster": -21.6, "HSE06-D3(BJ)": -19.0, "rev-vdW-DF2": -16.9, "RPBE": -20.2, "ωB97M-V on a cluster": -19.7}, "spread_in_decades": 4.7}, {"celsius": 250, "log10_per_second": {"r²SCAN+rVV10": -5.6, "CCSD(T) on a cluster": -7.4, "HSE06-D3(BJ)": -5.9, "rev-vdW-DF2": -4.7, "RPBE": -6.6, "ωB97M-V on a cluster": -6.3}, "spread_in_decades": 2.7}, {"celsius": 600, "log10_per_second": {"r²SCAN+rVV10": 1.2, "CCSD(T) on a cluster": 0.1, "HSE06-D3(BJ)": 1.0, "rev-vdW-DF2": 1.7, "RPBE": 0.6, "ωB97M-V on a cluster": 0.8}, "spread_in_decades": 1.6}]}, {"of": "Backwards from the path's end over the saddle.", "rates": [{"celsius": 25, "log10_per_second": {"r²SCAN+rVV10": -1.1, "CCSD(T) on a cluster": -2.8, "HSE06-D3(BJ)": -1.0, "rev-vdW-DF2": 0.3, "RPBE": -1.7, "ωB97M-V on a cluster": -1.9}, "spread_in_decades": 3.1}, {"celsius": 250, "log10_per_second": {"r²SCAN+rVV10": 4.7, "CCSD(T) on a cluster": 3.7, "HSE06-D3(BJ)": 4.7, "rev-vdW-DF2": 5.5, "RPBE": 4.4, "ωB97M-V on a cluster": 4.2}, "spread_in_decades": 1.8}, {"celsius": 600, "log10_per_second": {"r²SCAN+rVV10": 7.8, "CCSD(T) on a cluster": 7.2, "HSE06-D3(BJ)": 7.8, "rev-vdW-DF2": 8.3, "RPBE": 7.6, "ωB97M-V on a cluster": 7.5}, "spread_in_decades": 1.1}]}]}, "states": {"about": "All of these are r²SCAN+rVV10's, unless a key names another method. An atom's number is its place in the cell, and a bonded neighbour is any atom within about 1.3 times the sum of the covalent radii, which at a saddle can be a mere contact. Energies count from the surface before the step, with any arriving gas far away. An imaginary wavenumber is from DFT's curvature along a direction that the optimiser's model gave, so its size is roughly a lower limit. Stiff vibrations are the harmonic ones above 1300 cm⁻¹, of the atoms around the reacting bonds alone. A slab's gap and edges are those of the whole thin slab at its k-points, surface states and underside included, so they aren't the material's own. Where a molecule has no bound empty level, its LUMO is a state of its box. The dipole is the whole cell's, and is positive where its positive end is on top. Bader's charges are from VASP's smooth valence density, in basins that critic2 found, and in tests lay up to 0.23 e from those of our DFT code (about 6% of Si's, and 10% of H's). ", "in_order": [{"state": "the surface before the step", "is": "a minimum", "lengths_Å": {"Si81–O57": 1.63}, "stiff_vibrations_per_cm": [1368, 1382, 3019, 3024, 3078, 3079], "bonded_neighbours_Å": {"O57": "Si53 1.61, Si81 1.63", "Si81": "F115 1.60, O57 1.63, C78 1.83, C85 1.84"}, "bader_charges_e": {"O57": -1.63, "Si81": 3.04}, "gap_eV": {"r²SCAN+rVV10": 6.29, "HSE06-D3(BJ)": 7.1}, "band_edges_from_the_vacuum_eV": {"r²SCAN+rVV10": {"highest_filled": -7.67, "lowest_empty": -1.38}, "HSE06-D3(BJ)": {"highest_filled": -8.38, "lowest_empty": -1.28}}, "dipole_e_Å": 0.11, "angles_deg": {"Si81–O57–Si53": 134}}, {"state": "the arriving gas", "is": "a molecule of H₂O", "lengths_Å": {"O116–H117": 0.96}, "stiff_vibrations_per_cm": [1629, 3778, 3882], "bonded_neighbours_Å": {"O116": "H117 0.96, H118 0.96", "H117": "O116 0.96"}, "bader_charges_e": {"O116": -1.25, "H117": 0.62}, "homo_lumo_gap_eV": {"r²SCAN+rVV10": 7.19, "HSE06-D3(BJ)": 7.95}}, {"state": "the adsorbed complex", "is": "a minimum off the path, the lowest that was found with the gas whole, which may lie at another site", "energy_eV": -0.71, "lengths_Å": {"O116–H117": 0.96, "O116–H102": 1.7, "H118–O97": 2.08}, "bonded_neighbours_Å": {"O97": "H101 0.97, Si73 1.63", "H102": "O98 0.99", "O116": "H117 0.96, H118 0.97", "H117": "O116 0.96", "H118": "O116 0.97"}, "bader_charges_e": {"O97": -1.48, "H102": 0.69, "O116": -1.28, "H117": 0.65, "H118": 0.66, "sum over the atoms from the gas": 0.03}, "gap_eV": {"r²SCAN+rVV10": 6.29, "HSE06-D3(BJ)": 7.12}, "dipole_e_Å": 0.04}, {"state": "the path's start", "is": "a minimum", "energy_eV": -0.66, "lengths_Å": {"Si81–O116": 4.2, "O57–H117": 4.36, "O116–H117": 0.97, "Si81–O57": 1.63}}, {"state": "the saddle", "is": "a saddle", "energy_eV": 1.15, "lengths_Å": {"Si81–O116": 1.83, "O57–H117": 1.31, "O116–H117": 1.13, "Si81–O57": 2.03}, "angles_deg": {"H117–O116–Si81": 83, "O57–Si81–O116": 71, "O116–H117–O57": 133, "Si81–O57–H117": 71}, "imaginary_wavenumber_per_cm": 725, "bonded_neighbours_Å": {"O57": "Si53 1.62, Si81 2.03", "Si81": "F115 1.64, O116 1.83, O57 2.03, C78 1.84, C85 1.85", "O116": "H118 0.98, H117 1.13, Si81 1.83", "H117": "O116 1.13"}, "bader_charges_e": {"O57": -1.54, "Si81": 3.01, "O116": -1.43, "H117": 0.66, "sum over the atoms from the gas": -0.07}, "gap_eV": {"r²SCAN+rVV10": 6.05, "HSE06-D3(BJ)": 6.83}, "dipole_e_Å": 0.24}, {"state": "the path's end", "is": "a minimum", "energy_eV": 0.28, "lengths_Å": {"Si81–O116": 1.68, "O57–H117": 0.97, "O116–H117": 1.85, "Si81–O57": 2.9}, "stiff_vibrations_per_cm": [1384, 1393, 2999, 3002, 3060, 3087, 3591, 3618], "bonded_neighbours_Å": {"O57": "H117 0.97, Si53 1.62", "Si81": "F115 1.61, O116 1.68, C78 1.83, C85 1.84", "O116": "H118 0.97, Si81 1.68", "H117": "O57 0.97"}, "bader_charges_e": {"O57": -1.47, "Si81": 3.02, "O116": -1.48, "H117": 0.66, "sum over the atoms from the gas": -0.14}, "gap_eV": {"r²SCAN+rVV10": 6.32, "HSE06-D3(BJ)": 7.15}, "dipole_e_Å": 0.08}]}, "structures": {"about": "Positions in Å of the reacting groups and the atoms that hold them, with the vacuum along +z. The minima and saddles are r²SCAN+rVV10's. The slab is periodic in its plane, so two bonded atoms may be printed a cell apart.", "the path's start": "Si53 6.32 9.87 11.30; O57 5.27 11.03 11.70; C78 3.78 13.29 12.65; Si81 5.17 12.13 12.89; C85 6.72 13.07 13.18; F115 4.88 11.31 14.25; O116 3.34 9.21 15.29; H117 2.58 9.58 14.82; H118 3.90 9.99 15.43", "the saddle": "Si53 6.32 9.91 11.29; O57 5.29 11.06 11.77; C78 3.95 13.46 12.57; Si81 5.17 12.33 13.35; C85 6.95 12.79 13.15; F115 5.00 12.77 14.92; O116 4.32 10.76 13.76; H117 4.47 10.56 12.67; H118 3.39 10.89 14.07", "the path's end": "Si53 6.27 9.80 11.21; O57 5.11 10.92 11.39; C78 3.68 13.54 12.71; Si81 4.93 12.65 13.71; C85 6.68 12.87 13.20; F115 4.81 13.32 15.16; O116 4.48 11.06 13.97; H117 4.52 10.74 12.14; H118 3.55 10.99 14.27"}, "run_times": ["relaxations with the learned potential PET-MAD and D3(BJ) (115 atoms): 46 s on 8 vCPUs (Intel Xeon).", "search for the lowest product with the learned potential PET-MAD and D3(BJ) (118 atoms): 971 s on 16 vCPUs (AMD EPYC).", "search for the step's paths with the learned potential PET-MAD and D3(BJ) (118 atoms): 5,192 s on 16 vCPUs (AMD EPYC).", "starts for a second search with the learned potential PET-MAD and D3(BJ) (118 atoms): 518 s on 8 vCPUs (AMD EPYC).", "searches for saddles and their ends with a learned potential, and not DFT (118 atoms): 141 s on one shared H100.", "single points on a second search's paths with the learned potential PET-MAD and D3(BJ) (118 atoms): 142 s on 4 vCPUs (AMD EPYC).", "first guesses at the step's saddles with the learned potential PET-MAD and D3(BJ) (118 atoms): 290 s on 16 vCPUs (Intel Xeon).", "relaxations with a learned potential, and not DFT (118 atoms): 66 s on one shared H100.", "checks of the proposed structures with the learned potential PET-MAD and D3(BJ) (118 atoms): 44 s on 8 vCPUs (AMD EPYC).", "single points of a molecule or a capped cluster in HSE06-D3(BJ), ωB97M-V, r²SCAN+rVV10, in a triple-zeta basis, in PySCF, 5 runs (3 to 18 atoms): 12 to 115 s each on 8 vCPUs (AMD EPYC).", "CCSD(T) of a molecule or a capped cluster in a triple-zeta basis, with MP2 in a quadruple-zeta one, in PySCF, 2 runs (3 to 15 atoms): 6 to 152 s each on 8 vCPUs (AMD EPYC).", "CCSD(T) of a molecule or a capped cluster in a triple-zeta basis, with MP2 in a quadruple-zeta one, in PySCF, 3 runs (18 atoms): 267 to 310 s each on 16 vCPUs (AMD EPYC, Intel Xeon)."]}